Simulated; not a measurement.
{"property": "capture of carriers at a defect's level", "host": "monoclinic ZrO₂", "formula": "ZrO2", "space_group": "P2_1/c", "defect": "Te on a site of O", "symbol": "Te_O", "level": "(+2/+1)", "lies_on": "site 2 of O's 2 kinds (3 Zr at a mean 2.09 Å in the crystal)", "series": ["Capture at the levels of Te_O in monoclinic ZrO₂", "Capture at the (+2/+1) level of Te_O in monoclinic ZrO₂, alone and with a neighbouring defect", "Capture at the (+2/+1) level of defects on a site of O in monoclinic ZrO₂", "Capture at the (+2/+1) level of Te on an anion's site, in several hosts"], "method": "Every value is calculated by DFT, and not measured, in our plane-wave PAW DFT code. Each is under its method's name: the screened hybrid HSE06; DD-r²SCAN, which is r²SCAN with a share of 1/ε∞ = 0.206 of unscreened exact exchange; the middle-range hybrid HISS; or plain r²SCAN, whose gap is too narrow. The cell has 144 sites, on r²SCAN's lattice, with one mean-value k-point and smooth cutoffs centred on 510 eV (HSE06 and HISS) and 540 eV (DD-r²SCAN and r²SCAN). Each charge's start came from a search of many sites, shapes and spins in r²SCAN and HSE06. HSE06 relaxed those starts. To find two states that a downhill path joins, one charge's structure is then given the other charge and relaxed. Each method relaxed both states at those spins, and followed each along the line through the minima, with closed shells kept unpolarised. Lower electronic states were searched for at both minima's structures, and not at the other points. The points take a looser SCF tolerance than the default, which moved a test's energy by under 0.2 meV. Where the carrier leaves its orbital on the defect, the difference of the two curves is extended as a straight line. Levels have Kumagai and Oba's correction (Phys. Rev. B 89, 195205), and count from that method's own band edges. The ions beyond the cell are added, as a second vibration that a point charge displaces, to the relaxation energies, Huang–Rhys factors, light, barriers and cross-sections. Cross-sections follow Alkauskas, Yan and Van de Walle (Phys. Rev. B 90, 075202), on each method's anharmonic curves. All take HSE06's electron–phonon coupling with the bands within 26 meV of the edge, uncorrected for the cell's charge, and a point charge's Sommerfeld factor at HSE06's harmonic mean mass. That analysis is by our own code. There is no spin–orbit coupling, dispersion term, vibrational entropy or narrowing of the gap by vibrations.", "lab_check": {"result": "This kind missed most of the marks that were set before it was compared with measurements. Only its levels passed. The figures are HSE06's, mostly for Si, Ge and GaN, and no gate oxide or silicon nitride was checked.", "levels": "Passed in HSE06 and DD-r²SCAN, and missed in the other two. 55 of 57 were found, and missed by 0.13 eV on average (10% of the gap), and by up to 0.67. DD-r²SCAN's missed by 0.13, HISS's by 0.18 and r²SCAN's by 0.28. Differences within a host missed by 0.14 eV, which is 90% of their mean size, though those over 0.2 eV had the right sign in 93% of pairs. The only three in oxides (Ga₂O₃ and ZnO) were all about 0.4 eV too shallow (34 to 71% of their depth). HSE06's gaps of GaN and AlN are 8% too narrow, and the other hybrids' 5 to 16% too wide. Oxides' gaps may be further off.", "relaxation_energies": "Missed. 20 were too large by 0.17 eV on average (53% of the measured mean), as an offset and not a factor, and the other hybrids' were larger still. In GaN about 0.07 eV of that comes from how the measured ones are defined. Changes within a host were good to 28%, and those over 0.1 eV had the right sign in 96% of pairs. Ten phonon energies were 37% too low, largely as they leave out the ions beyond the cell.", "light": "Missed. All 16 energies were too low, by 0.45 eV on average (17%; DD-r²SCAN's missed by 12% and HISS's by 11%) and by up to 1.3 in ZnO, though changes over 0.2 eV within a host all had the right sign. Ten widths in GaN were within 11% on average, but their order was unreliable.", "cross_sections": "Missed badly. 30 of 44 got a value. The 16 that release under three times their relaxation energy were off by a median factor of 10, and by up to 10⁵. The other 14 were off by a median factor of about 6,000, and by up to 10¹⁰ or more, nearly all too low, as were all 7 at attractive centres.", "barriers": "Missed. The cross-sections' own had a value for only 11, which missed by 0.02 eV on average, or as much as their size. Of the 16 classical barriers on the curves, 8 were under 0.1 eV, and the rest were 0.12 to 2.3 eV. So a high barrier or a small cross-section here doesn't show that the real capture is slow."}, "known_error": "A random sample, of 69 levels of 25 defects, was repeated in HSE06 in a cell about twice as large, at one k-point. In gaps over 2 eV the levels moved by 0.3% of the gap on average, the relaxation energies by 1.5% of their mean and the barriers by 5% of theirs. In narrower gaps those were 1.3%, 7% and 27%, the last mostly in a few cases. Cross-sections typically moved under twofold, but at worst by over 10⁵ (in Ge). By the later, fuller set of those repeats, about one in nine distances between the minima, and one in seven Huang–Rhys factors, moved by 10% or more. Searching 26 crossings in all coordinates changed their barriers by about 20% of their mean, and lowered 5 by over 0.1 eV. In a small cell, VASP's HSE06 repeated 172 sums of the two relaxation energies to 0.3% of their mean in the wider gaps, and to 0.5% in the narrower. In one more it ended in another electronic state, and was 55% higher. A barrier that rests on an extended curve is rough. Searching 47 defects again, with three times the random moves, found a state that was over 0.1 eV lower at 5 of their 154 stable charges (3%), all in oxides.", "definitions": "Q is the mass-weighted distance along the straight line from the higher charge's minimum (x = 0) to the lower's (x = 1). A charge's relaxation energy is its energy at the other's structure above its own minimum. Its phonon energy is from the cell's curvature along Q about that minimum, and its Huang–Rhys factor counts the phonons in its relaxation. A barrier on the curves is the least classical energy at which the two states meet, with the carrier at its band's edge. Tunnelling or a crossing off the line can make a real activation energy far lower, and a repulsive centre's field adds to it. Marcus's is (released − λ)²/4λ, for the mean relaxation energy λ, where the two are within twofold. A capture is inverted if it releases more than the final charge's relaxation energy. Light's energies are vertical ones, between the level and that band's edge. They're given where they lie in the gap and both charges keep the carrier on the defect, and don't show that it glows. A width is at half height, for a Gaussian. It takes one vibration along the line for all those in the cell, and so is narrower than they would give wherever soft and stiff ones both take part. A cross-section is for direct capture by many phonons alone, into one final structure, and is the coefficient over √(3kT/m), with the density-of-states mass. It leaves out capture through excited or hydrogen-like states, other vibrations, Auger capture and light, so a real one can be far larger. The carrier is taken to be in its band, though many oxides trap holes by themselves. A host's atom between the sites, with an empty site beside it, has sometimes just swung aside by about 1 Å, with its bonds whole. A small v is a vacancy.", "notes_with_values_in_HSE06_unless_they_name_another_method": ["In this host HSE06 traps a hole with no defect, about 0.18 eV from its band's edge. So a defect binds one only by as much as its level is deeper than that.", "Some of these results are doubtful; see the notes after them."], "band_gap_eV": {"HSE06": 5.29, "DD-r²SCAN": 6.01, "HISS": 6.14, "r²SCAN": 4.15}, "level_above_valence_band_eV": {"HSE06": 3.38, "DD-r²SCAN": 3.66, "HISS": 3.94, "r²SCAN": 2.6}, "distance_between_the_minima_u½Å": {"HSE06": 4.31, "DD-r²SCAN": 4.48, "HISS": 4.41, "r²SCAN": 4.33}, "longest_move_of_an_atom_Å": {"HSE06": 0.37, "DD-r²SCAN": 0.4, "HISS": 0.39, "r²SCAN": 0.38}, "part_of_each_relaxation_energy_from_ions_beyond_the_cell_eV": 0.27, "states": [{"charge": 2, "net_spin_μB": 0, "structure_in_HSE06": "One Te lies between the sites, with 3 O at 2.16 to 2.65 Å and 4 Zr at 2.63 to 2.97 Å. A 3-fold site of O is empty, 1.42 Å from the Te.", "relaxation_energy_eV": {"HSE06": 1.55, "DD-r²SCAN": 1.63, "HISS": 1.71, "r²SCAN": 1.44}, "phonon_energy_meV": {"HSE06": 28, "DD-r²SCAN": 28, "HISS": 29, "r²SCAN": 27}, "Huang_Rhys_factor": {"HSE06": 49.0, "DD-r²SCAN": 52.0, "HISS": 53.0, "r²SCAN": 47.0}}, {"charge": 1, "net_spin_μB": 1, "structure_in_HSE06": "One Te lies between the sites, with 8 O at 2.52 to 3.13 Å and 4 Zr at 2.61 to 2.90 Å. Only an atom's twelve nearest neighbours are counted, and others may be as near as the last.", "relaxation_energy_eV": {"HSE06": 1.51, "DD-r²SCAN": 1.61, "HISS": 1.69, "r²SCAN": 1.38}, "phonon_energy_meV": {"HSE06": 23, "DD-r²SCAN": 23, "HISS": 24, "r²SCAN": 22}, "Huang_Rhys_factor": {"HSE06": 57.0, "DD-r²SCAN": 62.0, "HISS": 63.0, "r²SCAN": 53.0}}], "electron_capture": {"reaction": "Te_O(+2) + e⁻ → Te_O(+1)", "centre": "attractive", "energy_released_eV": {"HSE06": 1.91, "DD-r²SCAN": 2.35, "HISS": 2.2, "r²SCAN": 1.55}, "barrier_rests_on_an_extended_curve_in": "HSE06, DD-r²SCAN, HISS and r²SCAN", "barrier_on_the_curves_eV": {"HSE06": 0.04, "HISS": 0.06, "r²SCAN": 0.01}, "Marcus's_barrier_eV": {"HSE06": 0.02, "DD-r²SCAN": 0.08, "HISS": 0.04, "r²SCAN": 0.0}, "emitted_light_eV": {"HSE06": 0.41, "DD-r²SCAN": 0.74, "HISS": 0.52, "r²SCAN": 0.17}, "its_width_at_0_K_eV": {"DD-r²SCAN": 0.51}, "absorbed_light_that_frees_the_carrier_eV": {"HSE06": 3.46, "DD-r²SCAN": 3.98, "HISS": 3.91, "r²SCAN": 2.99}, "doubts_on_the_cross_section": "With the coupling at Te_O(+2) instead, HSE06 gives 3.1e-17 cm². A value over 1.4e-14 cm² passes what s-wave scattering allows at 300 K, so it only shows that the capture is very fast.", "direct_multiphonon_cross_section_at_300_K_cm²": {"HSE06": 1.5e-13, "DD-r²SCAN": 1.8e-14, "HISS": 9.5e-14, "r²SCAN": 4e-13}, "its_range_among_the_hybrids_in_decades": 0.9, "in_HSE06": {"coupling_eV_per_u½Å": 0.018, "coupling_taken_at": "Te_O(+1)", "Sommerfeld_factor_at_300_K": 19.0, "coefficient_at_300_K_cm³_per_s": 1e-06, "cross_section_cm²": {"150 K": 2.3e-13, "450 K": 1.2e-13}, "its_activation_energy_near_300_K_eV": -0.01}}, "hole_capture": {"reaction": "Te_O(+1) + h⁺ → Te_O(+2)", "centre": "repulsive", "energy_released_eV": {"HSE06": 3.38, "DD-r²SCAN": 3.66, "HISS": 3.94, "r²SCAN": 2.6}, "Marcus's_barrier_eV": {"HSE06": 0.56, "DD-r²SCAN": 0.64, "HISS": 0.74, "r²SCAN": 0.25}, "emitted_light_eV": {"HSE06": 1.83, "DD-r²SCAN": 2.03, "HISS": 2.22, "r²SCAN": 1.16}, "its_width_at_0_K_eV": {"HSE06": 0.51, "DD-r²SCAN": 0.51, "HISS": 0.53, "r²SCAN": 0.49}, "absorbed_light_that_frees_the_carrier_eV": {"HSE06": 4.88, "DD-r²SCAN": 5.27, "HISS": 5.62, "r²SCAN": 3.98}, "direct_multiphonon_cross_section_at_300_K_cm²": {"HSE06": "under 1e-24", "DD-r²SCAN": "under 1e-24", "HISS": "under 1e-24", "r²SCAN": 3.5e-21}, "in_HSE06": {"coupling_eV_per_u½Å": 0.0074, "coupling_taken_at": "Te_O(+2)", "Sommerfeld_factor_at_300_K": 0.0033}}, "agreement_between_methods": {"the_level_lies": {"in the gap's upper half": "HSE06, DD-r²SCAN, HISS and r²SCAN"}, "the_lower_barrier_on_the_curves_is": {"the electron's": "HSE06, DD-r²SCAN, HISS and r²SCAN"}, "the_electron's_capture_is": {"inverted": "HSE06, DD-r²SCAN, HISS and r²SCAN"}, "the_hole's_capture_is": {"inverted": "HSE06, DD-r²SCAN, HISS and r²SCAN"}, "range_of_λ_among_the_hybrids_as_percent_of_its_mean": 10}, "atoms_in_HSE06": {"orbital_that_takes_the_carrier": "By Löwdin's projections at x = 0.5 and one k-point, which can make like atoms differ, it has 42% on Te1 (mostly p), 12% on O1 (mostly p), 11% on O2 (mostly p) and 8% on Zr2 (mostly d), and 2% on the half of the atoms that is furthest from the defect.", "bonds_and_near_distances_that_change_most_Å_from_+2_to_+1": ["O1–Te1 2.163 → 2.522", "O2–Te1 2.180 → 2.520", "Zr6–O2 2.300 → 2.147", "O8–Zr5 2.353 → 2.491", "Zr1–Te1 2.864 → 2.738", "Zr5–Te1 3.541 → 3.415"], "columns": "atom | place at x = 0, in Å from the defect's middle | move to x = 1, in Å | moments at x = 0 and 1, in μB | Bader charges likewise", "nearest_atoms": ["Te1 | -0.30 0.60 0.23 | -0.03 -0.17 -0.18 | 0.00 0.44 | 0.23 -0.32", "O1 | -0.12 2.08 -1.33 | 0.13 0.31 -0.16 | 0.00 0.13 | -1.31 -1.31", "O2 | -0.20 0.08 2.35 | -0.01 -0.01 0.20 | 0.00 0.13 | -1.32 -1.32", "Zr1 | -1.60 -1.84 -0.53 | -0.04 -0.07 0.01 | 0.00 0.01 | 2.59 2.56", "Zr2 | 1.20 -1.44 1.78 | -0.06 0.08 0.01 | 0.00 0.06 | 2.67 2.65", "Zr3 | 1.92 1.06 -1.10 | -0.02 0.06 -0.02 | 0.00 0.03 | 2.55 2.53", "O3 | 2.60 -0.19 0.64 | -0.01 0.04 0.01 | 0.00 0.01 | -1.40 -1.40", "O4 | -0.60 -2.38 1.28 | -0.03 -0.04 0.03 | 0.00 0.02 | -1.35 -1.35", "O5 | 0.75 0.15 -2.66 | 0.02 0.08 -0.07 | 0.00 0.03 | -1.35 -1.35", "O6 | -2.77 -0.19 0.80 | -0.01 -0.01 0.01 | 0.00 0.00 | -1.37 -1.37", "Zr4 | -2.01 1.40 2.19 | 0.09 -0.04 -0.03 | 0.00 0.01 | 2.64 2.66", "O7 | -0.21 -3.10 -1.28 | -0.02 -0.03 0.01 | 0.00 0.00 | -1.34 -1.34", "O8 | -2.14 -0.25 -1.89 | -0.07 -0.07 -0.02 | 0.00 0.04 | -1.39 -1.39", "Zr5 | -0.97 1.35 -3.16 | 0.04 0.07 0.00 | 0.00 0.01 | 2.74 2.73", "Zr6 | 0.65 0.93 4.31 | -0.01 -0.02 0.02 | 0.00 0.01 | 2.74 2.73"]}, "curves_in_HSE06": {"columns": "x | Q in u½Å | the cell's energy in eV above its own minimum, of Te_O(+2) | of Te_O(+1). Brackets mark a point that the curve leaves out, as one charge's electrons are changing their state there or before it, and a dash one that wasn't obtained.", "points": ["-1.07 | -4.62 | 2.618 | –", "-0.81 | -3.51 | 1.422 | –", "-0.56 | -2.40 | 0.624 | –", "-0.30 | -1.30 | 0.170 | (1.845)", "0.00 | 0.00 | 0.000 | 1.239", "0.25 | 1.08 | 0.100 | 0.711", "0.50 | 2.16 | 0.372 | 0.313", "0.75 | 3.23 | 0.776 | 0.077", "1.00 | 4.31 | 1.280 | 0.000", "1.34 | 5.76 | 2.069 | 0.128", "1.73 | 7.48 | 3.127 | 0.581", "2.16 | 9.30 | 4.402 | 1.395", "2.59 | 11.19 | (5.917) | 2.617"]}, "host_crystal": {"primitive_cell_Å": ["5.1534 0.0000 -0.0098", "0.0000 5.2249 0.0000", "-0.8617 0.0000 5.2606"], "supercell_matrix": [[-1, -2, -1], [1, -2, 1], [-2, 1, 1]], "nearest_image_Å": 12.5, "means_over_directions_in_r²SCAN": {"optical_permittivity": 4.86, "static_permittivity": 20.1, "mean_longitudinal_optical_phonon_meV": 87}, "masses_of_one_band_and_valley_in_HSE06": {"electron": {"density_of_states": 3.1, "harmonic_mean": 1.4}, "hole": {"density_of_states": 3.3, "harmonic_mean": 2.6}}}, "notes_on_the_results": {"notes_with_values_in_HSE06_unless_they_name_another_method": ["In Te_O(+2), Te has left its site.", "This Te_O(+1) lies 0.05 eV above the lowest that was found at that charge. The level between the two charges' lowest states is at 3.32 eV from the valence band's edge.", "In Te_O(+1), Te has left its site.", "Te_O(+1) is never the lowest charge (a negative U), by at least 0.34 eV: +2 and 0 are equal at 2.99 eV from the valence band's edge.", "When the lowest Te_O(+1) was given a hole, it relaxed to a state 0.07 eV above the lowest Te_O(+2)."]}, "run_times": ["HSE06 relaxation and search for lower electronic states in our DFT code, 4 runs (144 atoms): 32 to 36 s each on one H200.", "HSE06 in our DFT code: both charges' relaxations, the points of both curves, and the searches for lower electronic states (144 atoms): 177 s on one H200.", "HSE06 relaxation of the perfect supercell, and band edges in the primitive cell, in our DFT code (144 atoms): 16 s on one H200.", "HSE06 electron–phonon couplings with the band edges in our DFT code (144 atoms): 116 s on one H200.", "DD-r²SCAN in our DFT code: both charges' relaxations, the points of both curves, and the searches for lower electronic states (144 atoms): 253 s on one H200.", "DD-r²SCAN relaxation of the perfect supercell, and band edges in the primitive cell, in our DFT code (144 atoms): 24 s on one H200.", "HISS in our DFT code: both charges' relaxations, the points of both curves, and the searches for lower electronic states (144 atoms): 249 s on one H200.", "HISS relaxation of the perfect supercell, and band edges in the primitive cell, in our DFT code (144 atoms): 33 s on one H200.", "r²SCAN in our DFT code: both charges' relaxations, the points of both curves, and the searches for lower electronic states (144 atoms): 814 s on 32 vCPUs (AMD EPYC).", "r²SCAN relaxation of the perfect supercell, and band edges in the primitive cell, in our DFT code (144 atoms): 12 s on 32 vCPUs (AMD EPYC)."]}